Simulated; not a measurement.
{"formula": "BaPr2MnS5", "space_group": "I4/mcm", "property": "band gap and magnetic moments under pressure", "method": {"name": "r²SCAN, from cells of slightly less and more volume with the shape and atoms relaxed, at 0 K", "program": "our DFT code", "known_error": "In our tests of r²SCAN on nine mostly stiff crystals without moments, the gap's dE/d ln V was on average 1.0 eV from the measured one and its dE/dP 7 meV per GPa, though a soft crystal's error per GPa can be many times that, and those tests say nothing of a magnet's slopes; none of those tests used our PAW files with 4f in the core."}, "notes": ["With 4f held in the core, the band edges are those of the other electrons, and the real crystal may have a 4f level between them.", "The remaining notes are on the crystal's structure and ground state.", "Pr is calculated as trivalent, with its 4f electrons held in the core, so their moment and levels are left out. Its PAW file is pslibrary's, regenerated with an added f projector that was set by agreement with VASP.", "r²SCAN can choose the wrong magnetic order, or give one to a crystal that really has none."], "caution": "The crystal's structure or ground state is in some doubt; see the notes after the results.", "values": {"gap_slope_with_pressure_meV_per_GPa": -43.2, "gap_slope_with_log_volume_eV": 2.67, "least_direct_gap_slope_with_log_volume_eV": 1.81, "log_moment_slope_with_log_volume": 0.09, "hydrostatic_bulk_modulus_GPa": 61.9}, "structure": {"cell": {"a": 7.963, "c": 13.801}, "sites": [["Ba", "4a", 0, 0, 0.25], ["Pr", "8h", 0.1618, 0.6618, 0], ["Mn", "4b", 0, 0.5, 0.25], ["S", "4c", 0, 0, 0], ["S", "16l", 0.1508, 0.6508, 0.3659]], "relaxed_in": "r²SCAN", "starting_structure": "a measured one from the Crystallography Open Database"}, "ground_state": {"method": "r²SCAN", "program": "our DFT code", "energy_above_hull_meV_per_atom": 0, "band_gap_eV": 1.41, "magnetic_order_without_4f_moments": "antiferromagnetic"}, "notes_on_the_results": {"notes": ["With 2% less and more volume (steps of 0.02 in ln V), and the shape and atoms relaxed, in the same magnetic order, the pressure changes by +1.29 and −1.18 GPa, which is a bulk modulus of 61.9 GPa. Each 1% of volume changes a by 0.33% and c by 0.34%.", "The r²SCAN gap changes by −54 meV when squeezed and by +53 meV when stretched, so dE/d ln V is 2.67 eV and dE/dP is −43.2 meV per GPa.", "The least direct gap changes by −36 meV when squeezed and by +36 meV when stretched, so its dE/d ln V is 1.81 eV and its dE/dP is −29.2 meV per GPa.", "The integral of the spin density's size, which is 0.55 μB per atom, changes by −0.19% when squeezed and by +0.18% when stretched, so d ln m/d ln V is 0.09.", "The remaining notes are on the crystal's structure and ground state.", "Without a U, the gap in r²SCAN of a compound with moments on an open d shell can be several times too narrow."]}, "run_times": {"this_property": ["Our DFT code, r²SCAN relaxation in a fixed cell, 5 runs (18 atoms, 5×5×5 k-mesh, spin-polarised): from 19 s (1 step) to 44 s (4 steps) on 16 vCPUs (AMD EPYC), summing to 2.6 min.", "Our DFT code, r²SCAN single point with band energies, 3 runs (18 atoms, 5×5×5 k-mesh, bands at 33 k-points, spin-polarised): 26 to 31 s each on 16 vCPUs (AMD EPYC), summing to 86 s.", "Together these used 65 vCPU-minutes."]}}